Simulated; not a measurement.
{"formula": "Cu2ZrIn", "space_group": "Fm-3m", "property": "phonon spectrum", "method": {"name": "harmonic phonons by finite displacements in r²SCAN", "program": "The DFT code for the forces and phonopy 4.13 for the interpolation, with our own scripts for the force constants and sums", "known_error": "In our tests on crystals that r²SCAN makes metals without moments, the entropy at 298 K was typically 2% from the measured one and at worst 13% too low (13 crystals), the highest optical frequency at Γ, without any longitudinal shift, typically 4% and at worst 14% (14), and the zone's boundary wasn't tested."}, "notes": ["The force constants are from frozen waves at 6 distinct wavevectors, on a superlattice that is at least 12 Å across.", "The electrons are smeared by 0.15 eV, which weakens any anomaly that comes from the Fermi surface.", "The sums over the modes are given whether or not the crystal survives to each temperature, and leave out anharmonicity, thermal expansion and the electrons' part.", "The k-points can move a metal's low modes far: in our tests a denser mesh raised one by half in one metal, and made a large imaginary one real in another.", "An instability that the Fermi surface causes between the calculated wavevectors could be missed, as could a weak one to a uniform strain.", "The Debye temperature is that of a Debye spectrum with the same mean frequency, and can lie far from the usual one, which rests on the sound waves.", "The dispersion's lines are in the reciprocal axes of the conventional cell, and run from Γ up to the wave that doubles the primitive cell. A point with * is interpolated, which is least sure for the lowest branches, and can make a real mode imaginary."], "structure": {"cell": {"a": 6.386}, "sites": [["Cu", "8c", 0.25, 0.25, 0.25], ["Zr", "4a", 0, 0, 0], ["In", "4b", 0.5, 0.5, 0.5]], "relaxed_in": "r²SCAN", "starting_structure": "a measured one from the Crystallography Open Database"}, "values": {"has_imaginary_modes": false, "highest_frequency_cm-1": 218, "optical_frequencies_at_gamma_cm-1": [132, 132, 132, 162, 162, 162, 192, 192, 192], "frequencies_at_zone_boundary_cm-1": {"X": [68, 68, 108, 120, 120, 136, 139, 140, 140, 188, 218, 218], "L": [91, 91, 92, 92, 99, 111, 162, 170, 170, 180, 195, 195]}, "dispersion_cm-1": {"(ζ, 0, 0)": {"ζ = 0": [0, 0, 0, 132, 132, 132, 162, 162, 162, 192, 192, 192], "ζ = 1/4*": [39, 39, 59, 117, 117, 134, 157, 167, 167, 188, 197, 197], "ζ = 1/2": [73, 73, 95, 95, 106, 138, 141, 165, 165, 184, 208, 208], "ζ = 3/4*": [76, 76, 102, 102, 117, 132, 139, 153, 153, 185, 215, 215], "ζ = 1": [68, 68, 108, 120, 120, 136, 139, 140, 140, 188, 218, 218]}, "(ζ, ζ, 0)": {"ζ = 0": [0, 0, 0, 132, 132, 132, 162, 162, 162, 192, 192, 192], "ζ = 1/4*": [41, 53, 87, 106, 112, 134, 159, 164, 167, 189, 195, 201], "ζ = 1/2": [61, 75, 92, 101, 134, 138, 146, 154, 156, 184, 201, 210], "ζ = 3/4*": [68, 85, 92, 108, 119, 128, 140, 142, 162, 202, 205, 212], "ζ = 1": [68, 68, 108, 120, 120, 136, 139, 140, 140, 188, 218, 218]}, "(ζ, ζ, ζ)": {"ζ = 0": [0, 0, 0, 132, 132, 132, 162, 162, 162, 192, 192, 192], "ζ = 1/8*": [30, 30, 56, 118, 128, 128, 164, 164, 165, 192, 194, 194], "ζ = 1/4*": [55, 55, 97, 106, 119, 119, 156, 167, 167, 192, 196, 196], "ζ = 3/8*": [74, 74, 91, 106, 106, 131, 144, 169, 169, 187, 196, 196], "ζ = 1/2": [91, 91, 92, 92, 99, 111, 162, 170, 170, 180, 195, 195]}}, "density_of_states": {"bin_width_cm-1": 20, "percent_of_modes": [0, 0, 2, 12, 12, 13, 12, 15, 8, 11, 14]}, "mean_frequency_cm-1": 138, "mean_frequency_by_element_cm-1": {"Cu": 130, "Zr": 160, "In": 130}, "debye_temperature_of_the_mean_frequency_K": 264, "widest_gap_cm-1": 0, "zero_point_energy_meV_per_atom": 25.6, "vibrational_free_energy_meV_per_atom": {"50 K": 25, "100 K": 20, "200 K": -2, "298 K": -35, "600 K": -181, "1000 K": -435}, "vibrational_entropy_J_per_K_mol_atoms": {"50 K": 4.0, "100 K": 13.5, "200 K": 27.9, "298 K": 37.3, "600 K": 54.4, "1000 K": 67.0}, "isochoric_heat_capacity_J_per_K_mol_atoms": {"50 K": 8.9, "100 K": 18.0, "200 K": 22.8, "298 K": 24.0, "600 K": 24.7, "1000 K": 24.9}, "isochoric_specific_heat_at_298_K_J_per_g_K": 0.288, "mean_on_site_force_constant_N_per_m": {"Cu": 70, "Zr": 152, "In": 126}, "rms_displacement_along_one_axis_at_298_K_Å": {"Cu": 0.1, "Zr": 0.075, "In": 0.077}, "rms_displacement_along_one_axis_at_0_K_Å": {"Cu": 0.048, "Zr": 0.037, "In": 0.036}}, "ground_state": {"method": "r²SCAN", "program": "dft", "energy_above_hull_meV_per_atom": 0, "magnetic_order": "none"}, "notes_on_the_results": {"notes": ["The zone's boundary is listed only where a wave doubles the cell. The softest mode there has 69% of its kinetic energy on Cu and 24% on In, and moves the atoms mostly across the wavevector. Cu moves furthest.", "The spectrum has no gap wider than 6 cm⁻¹."]}, "run_times": {"this_property": ["r²SCAN single point (4 atoms, 3,456 k-points): 8 s on 4 vCPUs (AMD EPYC).", "r²SCAN single point, 11 runs: from 31 s (4 atoms, 3,456 k-points) to 2.4 min (16 atoms, 864 k-points) on 16 vCPUs (AMD EPYC), summing to 15 min.", "phonopy, phonon spectrum and thermal properties from given force constants (4 atoms): 2 s on 4 vCPUs (AMD EPYC).", "phonopy, phonon density of states from given force constants (4 atoms): 2 s on 4 vCPUs (AMD EPYC).", "phonopy, phonon dispersion from given force constants (4 atoms): 1 s on 4 vCPUs (AMD EPYC).", "Together these used 3.9 vCPU-hours."]}}